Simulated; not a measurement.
{"formula": "BaCaFe4O8", "space_group": "P-31m", "property": "magnetocrystalline anisotropy and orbital moments", "method": {"name": "r²SCAN with spin–orbit coupling, in the projected form, by second variation, without the spins' canting", "program": "dft", "known_error": "On insulators with first-row d³ or high-spin d⁵ ions in our tests, it missed the measured anisotropy by up to 0.35 meV per magnetic atom. On eight of those in the DFT code, second variation missed by up to 0.13 meV, which was half of that crystal's measured value, and gave the wrong sign for one with a tiny anisotropy. r²SCAN has no unique form for spins that can tilt. On 60 random magnets with small cells, in the DFT code but with older PAW data and coarser k-meshes, the spin–orbit part in its multicollinear form, which we trust less, differed from the projected form's by a median of 21%, and had the other sign for 6."}, "notes": ["Spin–orbit coupling is added to the collinear state by second variation. In r²SCAN the spin moments within atomic spheres are Fe ±3.50 μB. This calculation leaves out the U, so its moments and gap differ from the ground state's. Without spin–orbit coupling, and on a rough k-mesh, the gap is about 2.8 eV.", "The anisotropy is for 0 K, and includes the dipolar energy. We haven't tested the orbital moments against measurements.", "The remaining notes are on the crystal's structure and ground state.", "In our tests on oxides, the gap in r²SCAN with a U missed measured ones by 0.5 eV on average, and was about as often too wide as too narrow.", "r²SCAN+U can choose the wrong magnetic order, or give one to a crystal that really has none."], "caution": "Some of these results are doubtful; see the notes after them.", "structure": {"cell": {"a": 5.421, "c": 7.695}, "sites": [["Ba", "1a", 0, 0, 0], ["Ca", "1b", 0, 0, 0.5], ["Fe", "4h", "1/3", "2/3", 0.2403], ["O", "2c", "1/3", "2/3", 0], ["O", "6k", 0.3319, 0, 0.3031]], "relaxed_in": "r²SCAN+U (U = 2.5 eV on Fe)", "starting_structure": "a measured one from the Crystallography Open Database"}, "values": {"anisotropy_constant_MJ_per_m3": 0.11, "anisotropy_energy_meV_per_magnetic_atom": 0.034, "easy_axis": "c", "direction_is_clear_of_the_known_error": false, "orbital_moments_μB": {"spins along c": {"Fe": 0.015}, "spins along [1 −1 0]": {"Fe": 0.017}}}, "ground_state": {"method": "r²SCAN+U", "program": "dft", "energy_above_hull_meV_per_atom": 0, "magnetic_order": "antiferromagnetic"}, "notes_on_the_results": {"notes": ["In the calculated order, spins are opposed in all of the Fe–Fe pairs at 3.13 Å and in all at 3.70 Å. The real crystal's pattern can be another.", "The easy axis comes out as c. Spins at right angles to it, along [1 −1 0], cost 0.0342 meV per magnetic atom more, so K = 0.112 MJ/m³. K is less than semilocal functionals usually miss by in an insulator, so which direction is easier isn't settled.", "In meV per magnetic atom, the energy along [1 −1 0] less that along c is made of +0.0121 from spin–orbit coupling in second variation and +0.0221 from the dipolar fields between the atoms (without a sample's shape). Half the change in each element's spin–orbit energy is Ba −0.0023, Ca −0.0015, Fe +0.0201, O −0.0039. That splits what two elements cause together equally between them, and would add up to the first part if second order were exact.", "Orbital moments are means over a site's atoms, projected on orthogonalised (Löwdin) atomic orbitals, in second variation, and positive where parallel to the atom's spin.", "The dipolar part is summed over the spin density of the run without spin–orbit coupling. It leaves out each atom's field on itself, taking an atom to be all the points that lie nearest to it. With touching spheres as the atoms, it would be +0.0253 meV per magnetic atom, in place of +0.0221.", "In its projected form, r²SCAN sees the spin density only along the direction that is being tested, so a tilt of the spins away from that direction has no exchange field. Symmetry lets the spins cant when they lie along some of these directions. The projected form leaves out the energy of that canting, which can exceed the whole anisotropy, and reverse its sign. Second variation in the multicollinear form, which includes canting but can also give an ion a false anisotropy, above all one of spin ½, would make the whole energy along [1 −1 0] less that along c +0.056 meV per magnetic atom, in place of +0.034.", "The finest k-mesh has 384 points, with a smearing of 0.05 eV. The directions are compared by their free energies at that smearing. The PAW data and the cutoff, of 594 eV, are the defaults of the DFT code."]}, "run_times": {"this_property": ["r²SCAN single point (14 atoms, 48 k-points, spin-polarised): 11 s on 4 vCPUs (Intel Xeon).", "NumPy and SciPy, dipolar sum over the spin density: 12 s on 4 vCPUs (Intel Xeon).", "r²SCAN single point with force-theorem magnetic anisotropy, continued from the converged state, 2 runs (14 atoms, 48 k-points, 384-point k-mesh for the non-self-consistent bands, spin-polarised): 96 s to 2.2 min each on 4 vCPUs (Intel Xeon).", "Together these used 17 vCPU-minutes."]}}